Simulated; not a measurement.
{"formula": "Tl2FeSnCl6", "space_group": "P-1", "property": "Bader charges", "method": {"name": "r²SCAN+U+rVV10 (U = 2.5 eV on Fe), with Bader's analysis of the density", "program": "our DFT code", "known_error": "In our tests on over 100 crystals, our DFT code's and VASP's mean charges of an element differed by 0.01 e in the median, and by about 0.3 e at most, in perchlorates, where our DFT code's match a calculation with all the electrons."}, "notes": ["A Bader charge is not an oxidation state: in a salt it's usually smaller, and in an alloy it also counts how the atoms share the space.", "Our own script averages the atoms' charges, and gives any maximum of the density on a bond between two like atoms of a non-metal or metalloid to those atoms.", "The values leave out spin–orbit coupling.", "The remaining notes are on the crystal's structure and ground state.", "In our tests on five chlorides and bromides, the gap in r²SCAN with a U was up to 1.5 eV too narrow.", "r²SCAN+U+rVV10 can choose the wrong magnetic order, or give one to a crystal that really has none.", "With a U, an order of the d orbitals can distort a crystal far more than it really does."], "structure": {"cell": {"a": 7.158, "b": 7.184, "c": 7.214, "alpha": 119.17, "beta": 90.97, "gamma": 117.66}, "sites": [["Tl", "2i", 0.2315, 0.4947, 0.7584], ["Fe", "1a", 0, 0, 0], ["Sn", "1f", 0.5, 0, 0.5], ["Cl", "2i", 0.166, 0.9825, 0.6955], ["Cl", "2i", 0.2101, 0.4755, 0.2007], ["Cl", "2i", 0.3133, 0.0415, 0.1904]], "relaxed_in": "r²SCAN+U+rVV10 (U = 2.5 eV on Fe)", "starting_structure": "a calculated one from the Alexandria database"}, "values": {"mean_charges_e": {"Tl": 0.78, "Fe": 1.36, "Sn": 1.37, "Cl": -0.72}, "mean_basin_volumes_Å3": {"Tl": 32.3, "Fe": 10.8, "Sn": 21.0, "Cl": 29.3}}, "ground_state": {"method": "r²SCAN+U+rVV10", "program": "our DFT code", "energy_above_hull_meV_per_atom": 45, "magnetic_order": "antiferromagnetic"}, "notes_on_the_results": {"notes": ["The remaining notes are on the crystal's structure and ground state.", "The crystal's relaxation began in space group R-3 with 10 atoms in the primitive cell, and didn't keep that symmetry."]}, "run_times": {"this_property": ["Our DFT code, r²SCAN+U+rVV10 single point with Bader charges (20 atoms, 90 k-points, spin-polarised): 2.0 min on 16 vCPUs (Intel Xeon)."]}}